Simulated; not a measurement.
{"formula": "NiSbO2", "space_group": "R-3m", "property": "orbital make-up of the electronic states", "method": {"name": "r²SCAN+U (U = 2.4 eV on Ni), with Löwdin's projections of the states", "program": "our DFT code", "known_error": "In our tests on eleven compounds of Cr to Ni, VASP's U, which acts on other orbitals than our DFT code's, gave the d states 1 to 9 points more of the valence edge, in one made the lowest empty state another band's, and moved the d states' centre up by up to 0.4 eV and the anion's p down by up to 0.6 in the five where those were compared, while another choice of orbitals often changes a share by 10 to 60% of itself."}, "notes": ["Our DFT code projects the states on free atoms' orbitals, made orthogonal by Löwdin's method, and our own script averages over energy, so counts and shares are approximate.", "A shell's centre is the mean energy of the middle 80% of its filled states, over all its element's atoms, and its marks are the means around their 10% and 90% points. Its count includes its share of the bonds, so a formally empty shell has one too.", "What a shell has below the lowest energy that is counted, as in the 2s bands of N, O and F, is left out, so its count can be short.", "Energies are from the Fermi level, and states are counted down to −12 eV, or −17 for Sb 5s. A shell may have gaps between its marks, so its centre is a mean and needn't be a level. Weight in a distant band can pull a mark far out, and the centre too.", "The U lowers the filled states of the shell that it acts on and raises the empty ones, so these figures depend on its size.", "Densities of states are of both spins, and are converged to about 5%, except beside narrow peaks and in dips. Those at the Fermi level are averaged over about 0.1 eV, so beside a steep edge they take in its tail.", "The rest of the states lies in shells that aren't named, such as most elements' outer s, or in no orbital, as between the atoms. Most metals' empty p shells aren't projected on, so their neighbours' counts and shares take in part of that weight.", "These states are calculated without spin–orbit coupling, which would split Sb 5p.", "The remaining notes are on the crystal's structure and ground state.", "r²SCAN+U can choose the wrong magnetic order, or give one to a crystal that really has none."], "caution": "The crystal's structure or ground state is in some doubt; see the notes after the results.", "values": {"filled_shells": {"Ni 3d": {"electrons_per_atom": 8.2, "centre_eV": -3.21, "lower_mark_eV": -5.8, "upper_mark_eV": -1.6}, "Sb 5s": {"electrons_per_atom": 1.5, "centre_eV": -8.56, "lower_mark_eV": -11.6, "upper_mark_eV": -1.6}, "Sb 5p": {"electrons_per_atom": 2.2, "centre_eV": -4.48, "lower_mark_eV": -8.9, "upper_mark_eV": -1.2}, "O 2p": {"electrons_per_atom": 5.1, "centre_eV": -3.78, "lower_mark_eV": -6.6, "upper_mark_eV": -1.2}}, "states_at_the_fermi_level_per_eV_per_atom": 0.2, "mean_states_per_eV_per_atom_in_ranges_from_the_fermi_level": {"−1.5 to 0 eV": 0.42, "−0.3 to 0 eV": 0.23, "0 to 0.3 eV": 0.2, "0 to 1.5 eV": 0.15}, "shares_at_the_fermi_level_percent": {"O 2p": 45, "Sb 5p": 22, "Sb 5s": 20, "Ni 3d": 8, "the rest": 6}, "states_at_the_fermi_level_per_eV_per_atom_of_its_element": {"Ni 3d": 0.061, "Sb 5s": 0.16, "Sb 5p": 0.18, "O 2p": 0.18}}, "structure": {"cell": {"a": 3.119, "c": 18.47}, "sites": [["Ni", "3a", 0, 0, 0], ["Sb", "3b", 0, 0, 0.5], ["O", "6c", 0, 0, 0.3894]], "relaxed_in": "r²SCAN+U (U = 2.4 eV on Ni)", "starting_structure": "a calculated one from the Alexandria database"}, "ground_state": {"method": "r²SCAN+U", "program": "our DFT code", "energy_above_hull_meV_per_atom": 285, "magnetic_order": "antiferromagnetic", "kind_of_order_is_decided_in_this_method": false}, "notes_on_the_results": {"notes": ["Within 1.5 eV of the Fermi level the density of states, per eV and atom and averaged over about 0.1 eV, is highest (0.77) at the lower end of that range. Within 1.5 eV of the Fermi level it is lowest (0.12) at +1.30 eV.", "The remaining notes are on the crystal's structure and ground state.", "The lowest calculated mixture of competing phases rests on the fitted energy of Ni, with which that metal's compounds are usually off by 0.1 eV for each of its atoms, and seldom by over 0.3. Alloys and other metal-rich compounds of Ni are left out in r²SCAN+U, and one of them might lower the mixture.", "The magnetic order is undecided, since the lowest states are too close to rank with confidence.", "The electrons with a U may settle in several states, and this is the lowest that a search found in this cell.", "The crystal comes out as a metal with its U, which suits insulators: a U favours moments, and an order of charges or orbitals that would open a gap can be missed."]}, "run_times": {"this_property": ["Our DFT code, r²SCAN+U single point with density of states (16 atoms, 576 k-points, 2,904-point k-mesh for the density of states, spin-polarised): 4.0 min on 16 vCPUs (Intel Xeon)."]}}